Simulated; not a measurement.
{"formula": "C14H14N2Na2O5", "space_group": "Pc", "property": "band gap under pressure", "method": {"name": "r²SCAN+rVV10, from cells of slightly less and more volume with the shape and atoms relaxed, at 0 K", "program": "dft", "known_error": "In our tests of r²SCAN on nine mostly stiff crystals without moments, the gap's dE/d ln V was on average 1.0 eV from the measured one and its dE/dP 7 meV per GPa, though a soft crystal's error per GPa can be many times that."}, "notes": ["Its molecules, chains or layers are only weakly bound to one another, so the modulus, and any slope per GPa, is rough.", "The remaining notes are on the crystal's structure and ground state.", "The gap in r²SCAN+rVV10 is typically 20 to 30% too narrow, by our tests."], "structure": {"cell": {"a": 15.301, "b": 5.631, "c": 7.904, "beta": 103.16}, "sites": [["Na", "2a", 0.0008, 0.0977, 0.0073], ["Na", "2a", 0.1184, 0.3603, 0.4078], ["C", "2a", 0.2016, 0.159, 0.07], ["C", "2a", 0.2957, 0.1897, 0.1714], ["C", "2a", 0.3231, 0.3896, 0.279], ["C", "2a", 0.3605, 0.0234, 0.1507], ["C", "2a", 0.4143, 0.4134, 0.3618], ["C", "2a", 0.45, 0.048, 0.2334], ["C", "2a", 0.4766, 0.2458, 0.3392], ["C", "2a", 0.638, 0.2739, 0.0721], ["C", "2a", 0.6693, 0.4727, 0.1733], ["C", "2a", 0.6976, 0.1054, 0.0389], ["C", "2a", 0.7608, 0.5007, 0.2361], ["C", "2a", 0.7903, 0.1272, 0.107], ["C", "2a", 0.8228, 0.3321, 0.2055], ["C", "2a", 0.9204, 0.375, 0.2774], ["O", "2a", 0.0751, 0.2246, 0.6785], ["O", "2a", 0.1405, 0.2968, 0.0983], ["O", "2a", 0.1855, 0.0008, 0.9532], ["O", "2a", 0.9462, 0.4172, 0.8279], ["O", "2a", 0.9747, 0.2033, 0.2838], ["N", "2a", 0.264, 0.4405, 0.8089], ["N", "2a", 0.8464, 0.0467, 0.5665], ["H", "2a", 0.0296, 0.3059, 0.7267], ["H", "2a", 0.1121, 0.134, 0.7762], ["H", "2a", 0.2049, 0.4329, 0.7203], ["H", "2a", 0.2914, 0.281, 0.8487], ["H", "2a", 0.3386, 0.126, 0.5652], ["H", "2a", 0.4343, 0.433, 0.9447], ["H", "2a", 0.4986, 0.0832, 0.7136], ["H", "2a", 0.5466, 0.271, 0.4033], ["H", "2a", 0.5666, 0.2481, 0.0208], ["H", "2a", 0.623, 0.3968, 0.703], ["H", "2a", 0.6735, 0.0495, 0.4601], ["H", "2a", 0.7868, 0.3449, 0.8128], ["H", "2a", 0.8118, 0.1904, 0.5102], ["H", "2a", 0.8957, 0.0966, 0.6691]], "relaxed_in": "r²SCAN+rVV10", "starting_structure": "a measured one from the Crystallography Open Database"}, "values": {"gap_slope_with_pressure_meV_per_GPa": -90.8, "gap_slope_with_log_volume_eV": 1.62, "least_direct_gap_slope_with_log_volume_eV": 1.62, "hydrostatic_bulk_modulus_GPa": 17.9}, "ground_state": {"method": "r²SCAN+rVV10", "program": "dft", "energy_above_hull_meV_per_atom": 117, "band_gap_eV": 2.93, "magnetic_order": "none"}, "notes_on_the_results": {"notes": ["With 2% less and more volume (steps of 0.02 in ln V), and the shape and atoms relaxed, the pressure changes by +0.39 and −0.32 GPa, which is a bulk modulus of 17.9 GPa. Each 1% of volume changes a by 0.32%, b by 0.28% and c by 0.46%, and the angles too.", "The r²SCAN+rVV10 gap changes by −32 meV when squeezed and by +33 meV when stretched, so dE/d ln V is 1.62 eV and dE/dP is −90.8 meV per GPa.", "The gap stays direct, so the least direct gap has nearly the same slope.", "The remaining notes are on the crystal's structure and ground state.", "Its volume ends 5% smaller than in the measured structure from which it began. The calculation leaves out thermal and zero-point expansion."]}, "run_times": {"this_property": ["r²SCAN+rVV10 relaxation in a fixed cell, 9 runs (74 atoms, 60 k-points): from 39 s (1 step) to 3.9 min (8 steps) on 16 vCPUs, summing to 15 min.", "r²SCAN+rVV10 single point with band energies, 3 runs (74 atoms, bands at 33 k-points): from 25 s to 39 s (both of those: 18 k-points) on 16 vCPUs, summing to 89 s.", "Together these used 4.4 vCPU-hours."]}}